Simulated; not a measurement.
{"material": "amorphous Si₈₃Sr₁₇ oxynitride with 63% N", "family": "silicate glasses and oxynitrides", "design": {"base": "Si", "second": "Sr", "second_percent": 17, "third": null, "third_percent": 0, "fourth": null, "fourth_percent": 0, "nitrogen": 63}, "nominal_atomic_percent": {"N": 36.66, "O": 21.53, "Si": 34.7, "Sr": 7.11}, "method": "One cell of this glass, which learned potentials quenched from the melt and DFT then relaxed. One cell's values scatter about the glass's. Springs kept the hot anions from pairing. So fast a quench leaves more disorder than a real glass has, and the composition may really crystallise or unmix. VASP then calculated the cells in r²SCAN+rVV10 at one k-point, without spin. A cell counts as relaxed if no force is over 0.15 eV/Å. A learned potential proposes how the ions follow a strain or a field, and directions in which it slides are pinned. That can leave one cell's modulus a fifth too high. The moduli are Voigt's averages, an upper bound. Neighbours are counted within 1.32 times the cation's usual distance to its three nearest anions, and their means are over the cations. The mean bond length averages each kind of bond's median. The formation energy is from the elements' crystals and molecules, whose runs had their own cutoff and k-meshes, with no correction. The electrons' responses are plain r²SCAN's. The spectrum is of independent electrons on a finer mesh, with the empty bands raised by HSE06's shift. Tauc's line is fitted where α is 30,000 to 200,000 per cm, and no gap is given where it ends well below the cells' lowest transitions. The index is at 633 nm, from ε∞ in a finite field, with that spectrum's dispersion.", "check_against_measurements": {"summary": "Against measurements on dense films and bulk glasses of oxides and oxynitrides, this method's mean error, and its root-mean-square error in a change, were: density 1% low and 5% (45 cases); Young's modulus 18% low and 21% (29 cases); index 1% high and 3% (34 cases); dielectric constant κ 3% low and 37% (76 cases); Tauc gap 13% low and 23% (31 cases, and 1 with no value). Over amorphous materials of all sorts, they were 1% high and 2% for 50 bond lengths, and 1% high and 13% for 53 coordination numbers. No formation energy or thermal conductivity was compared.", "properties": {"density": {"bar": "met", "least_change_taken_as_resolved": "12%"}, "Young's modulus": {"bar": "missed, with an error in a change of 21% (23% among films), against a bar of 11% and 64% for predicting no change", "least_change_taken_as_resolved": "26%"}, "refractive index": {"bar": "missed, with an error in a change of 4.1% among films, against a bar of 3.5% and 19% for predicting no change", "least_change_taken_as_resolved": "7%"}, "dielectric constant κ": {"bar": "missed, with an error in a change of 37% (45% among films), against a bar of 15% and 90% for predicting no change", "least_change_taken_as_resolved": "45%"}, "Tauc gap": {"bar": "missed, with an error in a change of 23%, against a bar of 9% and 39% for predicting no change", "least_change_taken_as_resolved": "26%"}, "mean bond length": {"bar": "missed, with an error in a change of 2.7% among films, against a bar of 2% and 22% for predicting no change", "least_change_taken_as_resolved": "4%"}, "mean coordination number": {"bar": "missed, with an error in a change of 13% (15% among films), against a bar of 10% and 69% for predicting no change", "least_change_taken_as_resolved": "17%"}}}, "atoms_in_the_cell": {"N": 36, "O": 21, "Si": 34, "Sr": 7}, "density_g_per_cm3": 3.302, "youngs_modulus_gpa": 169.906, "mean_coordination": 4.756, "mean_bond_length_angstrom": 2.015, "formation_energy_ev_per_atom": -1.817, "static_dielectric_constant": 8.618, "refractive_index": 1.88, "tauc_gap_ev": 4.933, "bulk_modulus_gpa": 110.406, "shear_modulus_gpa": 68.317, "electronic_dielectric_constant": 3.447, "hse06_gap_between_levels_at_gamma_ev": 4.137, "failures": [], "structure_from_the_learned_potential": {"cubic_cell_side_angstrom": 10.663, "positions_angstrom": {"N": [[9.365, 0.957, 7.505], [4.422, 8.894, 0.287], [7.677, 4.873, 1.574], [2.846, 0.042, 1.921], [0.512, 1.585, 9.322], [5.17, 2.776, 9.543], [0.183, 9.899, 5.807], [3.135, 4.51, 8.521], [0.765, 8.652, 1.473], [8.322, 0.712, 10.048], [3.757, 8.894, 7.884], [4.917, 10.017, 3.074], [10.393, 7.852, 4.088], [1.189, 1.784, 6.418], [5.688, 4.02, 7.196], [2.921, 2.191, 10.563], [5.332, 0.702, 0.587], [6.55, 5.123, 9.535], [2.486, 8.645, 5.18], [7.855, 5.991, 4.213], [7.82, 2.954, 8.417], [9.63, 1.157, 4.865], [7.48, 8.612, 3.729], [9.74, 2.89, 0.842], [2.837, 4.444, 3.044], [5.339, 8.907, 6.046], [4.207, 6.31, 6.55], [8.129, 3.153, 3.351], [5.618, 4.418, 3.72], [3.228, 7.079, 9.855], [7.555, 10.576, 1.982], [3.086, 1.589, 8.153], [0.496, 7.004, 6.519], [8.828, 5.675, 7.955], [3.631, 0.521, 5.57], [2.149, 10.043, 9.995]], "O": [[7.089, 2.452, 0.889], [10.372, 3.567, 7.695], [8.168, 9.472, 6.335], [4.015, 2.049, 3.481], [9.762, 7.982, 8.78], [3.381, 3.414, 6.104], [0.079, 3.453, 4.135], [5.54, 6.482, 1.041], [7.812, 6.927, 10.323], [9.251, 7.264, 2.031], [1.633, 0.795, 3.892], [0.785, 5.953, 8.984], [6.686, 0.247, 4.812], [8.567, 3.547, 5.876], [0.836, 6.009, 2.341], [3.293, 6.9, 1.946], [0.159, 0.431, 0.922], [2.078, 5.04, 0.368], [4.704, 3.432, 1.412], [6.392, 7.413, 8.045], [6.699, 0.497, 7.507]], "Si": [[9.345, 10.569, 6.186], [4.202, 4.727, 7.072], [6.281, 3.687, 8.698], [6.654, 9.995, 3.334], [4.931, 7.661, 7.257], [3.319, 8.826, 9.515], [8.276, 3.241, 1.631], [7.438, 6.373, 8.742], [2.909, 1.829, 6.489], [9.32, 2.872, 4.545], [7.25, 4.733, 3.352], [6.829, 5.742, 0.41], [0.665, 0.769, 5.178], [8.58, 7.369, 3.684], [1.555, 10.013, 1.0], [7.941, 1.236, 8.388], [4.426, 10.172, 1.418], [0.18, 7.508, 2.497], [0.824, 8.292, 5.488], [2.321, 5.682, 9.486], [4.631, 2.218, 0.371], [4.179, 7.272, 0.624], [2.364, 5.557, 1.938], [3.584, 9.47, 6.145], [4.331, 3.651, 2.981], [7.056, 0.843, 0.719], [9.957, 1.492, 10.573], [10.346, 6.785, 7.92], [0.08, 1.973, 7.72], [3.553, 2.957, 9.081], [8.815, 4.009, 7.437], [6.627, 10.026, 6.219], [2.15, 1.029, 9.502], [3.441, 0.454, 3.671]], "Sr": [[6.041, 2.538, 5.335], [9.09, 8.945, 0.029], [5.213, 7.043, 4.153], [9.688, 10.162, 3.041], [10.002, 5.407, 0.223], [1.469, 5.031, 5.246], [1.389, 2.559, 2.157]]}}, "structure_relaxed_by_dft": {"cubic_cell_side_angstrom": 10.66, "positions_angstrom": {"N": [[9.36, 0.964, 7.493], [4.414, 8.895, 0.278], [7.675, 4.878, 1.585], [2.845, 0.038, 1.92], [0.502, 1.585, 9.314], [5.166, 2.778, 9.541], [0.178, 9.89, 5.788], [3.128, 4.506, 8.506], [0.755, 8.649, 1.467], [8.317, 0.718, 10.047], [3.756, 8.892, 7.872], [4.917, 10.006, 3.076], [10.389, 7.839, 4.091], [1.193, 1.787, 6.407], [5.689, 4.027, 7.199], [2.919, 2.179, 10.555], [5.331, 0.704, 0.6], [6.558, 5.121, 9.544], [2.487, 8.631, 5.171], [7.867, 5.981, 4.225], [7.819, 2.955, 8.409], [9.623, 1.16, 4.86], [7.491, 8.612, 3.718], [9.734, 2.892, 0.847], [2.833, 4.456, 3.067], [5.342, 8.899, 6.04], [4.213, 6.312, 6.537], [8.113, 3.148, 3.351], [5.614, 4.426, 3.732], [3.232, 7.069, 9.839], [7.562, 10.605, 1.999], [3.081, 1.579, 8.145], [0.513, 6.998, 6.527], [8.822, 5.676, 7.951], [3.626, 0.513, 5.562], [2.135, 10.029, 9.982]], "O": [[7.078, 2.463, 0.881], [10.377, 3.578, 7.67], [8.165, 9.466, 6.332], [4.013, 2.055, 3.484], [9.765, 7.975, 8.792], [3.4, 3.404, 6.097], [0.076, 3.442, 4.112], [5.547, 6.497, 1.055], [7.814, 6.93, 10.325], [9.242, 7.261, 2.034], [1.634, 0.792, 3.884], [0.781, 5.945, 8.995], [6.683, 0.248, 4.811], [8.56, 3.544, 5.868], [0.829, 6.003, 2.325], [3.289, 6.908, 1.941], [0.174, 0.446, 0.933], [2.089, 5.031, 0.374], [4.685, 3.445, 1.414], [6.379, 7.418, 8.062], [6.694, 0.497, 7.503]], "Si": [[9.339, 10.569, 6.175], [4.204, 4.73, 7.061], [6.279, 3.689, 8.7], [6.657, 9.996, 3.334], [4.932, 7.66, 7.253], [3.315, 8.82, 9.5], [8.266, 3.242, 1.633], [7.437, 6.374, 8.743], [2.911, 1.823, 6.482], [9.308, 2.865, 4.535], [7.247, 4.733, 3.356], [6.83, 5.745, 0.42], [0.664, 0.77, 5.171], [8.587, 7.362, 3.695], [1.554, 10.006, 0.995], [7.94, 1.236, 8.383], [4.426, 10.167, 1.42], [0.178, 7.505, 2.498], [0.828, 8.284, 5.489], [2.322, 5.67, 9.48], [4.628, 2.221, 0.375], [4.181, 7.272, 0.615], [2.366, 5.558, 1.944], [3.587, 9.465, 6.131], [4.328, 3.657, 2.991], [7.051, 0.851, 0.722], [9.949, 1.495, 10.569], [10.347, 6.779, 7.922], [0.083, 1.98, 7.708], [3.549, 2.948, 9.074], [8.808, 4.01, 7.431], [6.624, 10.019, 6.216], [2.143, 1.023, 9.493], [3.434, 0.452, 3.665]], "Sr": [[6.043, 2.538, 5.341], [9.07, 8.947, 0.038], [5.233, 7.045, 4.134], [9.701, 10.15, 3.044], [9.993, 5.411, 0.239], [1.449, 4.99, 5.278], [1.394, 2.557, 2.144]]}}, "run_times": ["melt and quench on the learned potential PET-MAD-S 1.6 (with VASP's single points, to correct its pressure), 6 runs (98 atoms): 2,588 to 6,222 s each on 4 vCPUs (AMD EPYC, Intel Xeon).", "r²SCAN+rVV10 relaxation in VASP, 6 runs (98 atoms): 203 to 602 s each on 16 vCPUs (AMD EPYC).", "r²SCAN response to a field in VASP, 4 runs (98 atoms): 977 to 1,237 s each on 16 vCPUs (AMD EPYC, Intel Xeon).", "r²SCAN+rVV10 force constants in VASP, 4 runs (98 atoms): 437 to 804 s each on 16 vCPUs (AMD EPYC, Intel Xeon).", "r²SCAN+rVV10 elastic constants in VASP, 6 runs (98 atoms): 571 to 799 s each on 16 vCPUs (AMD EPYC, Intel Xeon).", "HSE06 levels in VASP, 4 runs (98 atoms): 126 to 181 s each on 16 vCPUs (AMD EPYC).", "r²SCAN optical spectrum in VASP, 4 runs (98 atoms): 369 to 666 s each on 16 vCPUs (AMD EPYC, Intel Xeon)."]}